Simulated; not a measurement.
{"formula": "Ca3Mg2Cu2Sb4", "space_group": "P-3m1", "property": "orbital make-up of the electronic states", "method": {"name": "r²SCAN+rVV10, with Löwdin's projections of the states", "program": "our DFT code", "known_error": "In our tests on 61 crystals, our DFT code and VASP agreed within 0.05 eV on a centre and 1 point on a share nine times in ten, but another choice of orbitals often changes a share by 10 to 60% of itself, and typically moves a centre by 0.1 eV, or by 0.3 for an early metal's d and 0.7 for a metal's p."}, "notes": ["Our DFT code projects the states on free atoms' orbitals, made orthogonal by Löwdin's method, and our own script averages over energy, so counts and shares are approximate.", "A shell's centre is the mean energy of the middle 80% of its filled states, over all its element's atoms, and its marks are the means around their 10% and 90% points. Its count includes its share of the bonds, so a formally empty shell has one too.", "Energies are from the valence-band top, and states are counted down to −12 eV, or −17 for Sb 5s and Sb 5p. A shell may have gaps between its marks, so its centre is a mean and needn't be a level. Weight in a distant band can pull a mark far out, and the centre too.", "The shares of the highest filled and the lowest empty state are means over any states that are degenerate with them. Those within 0.3 eV can differ, since a flatter band nearby can outweigh that state.", "The rest of the states lies in shells that aren't named, such as most elements' outer s, or in no orbital, as between the atoms. Most metals' empty p shells aren't projected on, so their neighbours' counts and shares take in part of that weight.", "The empty d shell of Ca is projected on for the shares, and not for the counts.", "The d shell of Ca is wide enough to take in part of the neighbours' states, so its weight in the filled states can be too high.", "These states are calculated without spin–orbit coupling, which would split Sb 5p.", "The remaining notes are on the crystal's structure and ground state.", "With spin–orbit coupling a gap in r²SCAN+rVV10 is usually too narrow, so it needn't be nearer the real one than the gap without."], "caution": "The crystal's structure or ground state is in some doubt; see the notes after the results.", "structure": {"cell": {"a": 4.508, "c": 15.697}, "sites": [["Ca", "1a", 0, 0, 0], ["Ca", "2c", 0, 0, 0.2564], ["Mg", "2d", "1/3", "2/3", 0.4381], ["Cu", "2d", "1/3", "2/3", 0.8702], ["Sb", "2d", "1/3", "2/3", 0.1278], ["Sb", "2d", "1/3", "2/3", 0.6244]], "relaxed_in": "r²SCAN+rVV10", "starting_structure": "a calculated one from the Alexandria database"}, "values": {"filled_shells": {"Cu 3d": {"electrons_per_atom": 9.8, "centre_eV": -3.24, "lower_mark_eV": -4.0, "upper_mark_eV": -2.3}, "Sb 5s": {"electrons_per_atom": 1.7, "centre_eV": -9.9, "lower_mark_eV": -10.4, "upper_mark_eV": -7.3}, "Sb 5p": {"electrons_per_atom": 4.8, "centre_eV": -2.89, "lower_mark_eV": -4.8, "upper_mark_eV": -1.4}}, "shares_within_0.3_eV_of_the_valence_band_top_percent": {"Sb 5p": 65, "Cu 3d": 18, "Ca 3d": 10, "the rest": 6}, "shares_within_0.3_eV_of_the_conduction_band_bottom_percent": {"Ca 3d": 57, "Sb 5p": 7, "Cu 3d": 4, "Sb 5s": 2, "the rest": 30}, "shares_of_the_highest_filled_state_percent": {"Sb 5p": 71, "Cu 3d": 18, "Ca 3d": 6, "the rest": 5}, "shares_of_the_lowest_empty_state_percent": {"Ca 3d": 56, "Cu 3d": 6, "Sb 5p": 5, "Sb 5s": 2, "the rest": 31}}, "ground_state": {"method": "r²SCAN+rVV10", "program": "our DFT code", "energy_above_hull_meV_per_atom": 13, "magnetic_order": "none"}, "notes_on_the_results": {"notes": ["The remaining notes are on the crystal's structure and ground state.", "In r²SCAN+rVV10, a gap as narrow as this crystal's is often half the real one, or less."]}, "run_times": {"this_property": ["Our DFT code, r²SCAN+rVV10 single point with density of states, 2 runs (11 atoms, 192 k-points, 784-point k-mesh for the density of states): 14 to 27 s each on 16 vCPUs (AMD EPYC).", "Of these, the runs added for the analysis of the shells (methods run: r²SCAN+rVV10) used 3.7 vCPU-minutes.", "Of these, the runs added for the analysis of the band edges (methods run: r²SCAN+rVV10) used 7.2 vCPU-minutes.", "A calculation may also rest on runs that weren't added for it."]}}